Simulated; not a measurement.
{"material": "amorphous SiO₂/largely crystalline HfO₂ with an oxide layer of 75% Rb and 25% Nb", "family": "dipole layers between amorphous silica and largely crystalline hafnia", "design": {"dopant": "Nb", "codopant": "Rb", "share": 75}, "added_cations_1e14_per_cm2": {"Nb": 1.81, "Rb": 5.44}, "method": "Learned potentials made this structure. NEP89 quenched the two films, and PET-MAD relaxed them, and then, with every mass set to 25 u, melted the middle of the stack at 5000 K, held it at 3200 K for 4.5 ps, cooled it to 1400 K in 9 ps and then to 100 K, and relaxed it. r²SCAN at 500 eV (PAW, Γ point, dipole correction) then relaxed it for up to 12 steps, towards 0.12 eV/Å. Atoms tagged 0 stayed where the potentials put them, and those tagged 2 moved as one body. The undoped stacks' and crystalline oxides' values were calculated beforehand in the DFT code, with the same PAW files. A threshold shift is the vacuum step of a blank, which is the same stack with a layer of HfO₂, less this stack's.", "check_against_measurements": "This method missed its check: for six elements, differences between mean shifts were 0.32 V off, where 0.25 was allowed and predicting no change gives 0.44. That supports a large change's direction, and not its size. The other quantities are unchecked. No measured shift was compared for Nb. No measured shift was compared for Rb.", "limits": "There is no silicon channel, gate metal or fixed charge, and the layer was put at the interface by hand. The potentials have no explicit long-range electrostatics. PET-MAD's energies favour large dipoles more than r²SCAN's do, so it probably exaggerates differences between layers. The slab's free faces can set its gap. The melt's height is fixed by an assumed volume for each oxide, which the added thickness mostly repeats.", "note": "This is one small glass. Its step scatters from glass to glass by 0.6 to 1.2 V, depending on the layer, so only the mean of many is a prediction. A state's shares are as the DFT code divides it among the atoms, and another division would give other shares.", "zero_of_the_shifts": "The blank only adds HfO₂ to HfO₂, which should shift nothing, yet its vacuum step lies 0.26 ± 0.05 V from that of the stack with no layer, for an unknown cause. So the zero of these shifts is unsure by about that much, and those from the blank were mostly more negative than the measured ones.", "threshold_shift_of_all_cells_V": {"mean": -1.664, "standard_error": 0.115, "cells": 126, "mean_from_the_stack_with_no_layer": -1.396}, "r2SCAN": {"vacuum_step_hafnia_less_silica_eV": -2.058, "slab_gap_eV": 1.551, "highest_filled_state_shares": {"O": 0.93, "Si": 0.07, "Hf": 0.0, "Rb": 0.0, "Nb": 0.0}, "lowest_empty_state_shares": {"O": 0.34, "Si": 0.0, "Hf": 0.11, "Rb": 0.01, "Nb": 0.54}, "threshold_shift_V": 0.431, "largest_force_left_eV_per_angstrom": 0.095, "dopants": {"Nb": {"effective_coordination_number": 4.93, "oxygen_bond_angstrom": 1.95, "share_of_its_oxygens_on_Si": 0.17, "share_of_its_oxygens_on_Hf": 0.75}, "Rb": {"effective_coordination_number": 6.21, "oxygen_bond_angstrom": 2.929, "share_of_its_oxygens_on_Si": 0.62, "share_of_its_oxygens_on_Hf": 0.38}}, "Si_O_Si_bridges": 45, "oxygens_on_one_Si": 6, "O_O_bonds": 0}, "structure_from_the_learned_potentials": {"cell_angstrom": [10.5, 10.5, 30.0], "elements": "O O O Si O Si Si Si O O O O O O Si O Si Si O O O O O O Si O Si O O Si Si Si O Si O O O Si Si O O O O O O O O Si O O O Si O Si O O O O O O Si O Si O Si O Si O Si O Si O O O O O O O Hf O O O O O O Hf Hf Hf O Hf O Hf O O Hf O O O O O O O O O O Hf O O Hf O O O O Hf O Hf Hf O O O O Hf O Hf O O Hf O O O Hf Hf O O Hf Hf Hf Hf O Hf Hf O O Hf O O Rb Rb Rb Nb O O Rb O Rb O O O Nb Rb", "tags": "1010001111111110011110001100010101011111001110111010111000000010011100001121121121221222111112221212112112221122111122222121122111112122222122211111111111111111", "positions_angstrom": [[7.52, 9.085, 12.469], [4.009, 0.845, 6.09], [1.664, 1.272, 13.166], [4.506, 9.771, 6.204], [3.148, 3.468, 6.557], [2.521, 4.906, 7.153], [3.782, 4.893, 10.022], [8.936, 2.993, 9.532], [4.573, 4.625, 13.754], [0.455, 5.49, 10.642], [9.056, 4.502, 12.244], [10.26, 9.206, 12.852], [3.042, 5.904, 11.075], [5.34, 5.118, 10.271], [6.061, 4.18, 13.843], [4.399, 2.02, 8.45], [7.486, 9.611, 6.396], [4.014, 2.012, 10.054], [3.713, 0.16, 16.137], [3.076, 0.881, 10.76], [6.656, 2.879, 12.914], [7.993, 0.663, 6.254], [10.472, 0.589, 6.639], [8.596, 8.468, 5.982], [7.531, 9.825, 11.008], [7.51, 6.291, 10.804], [9.773, 7.464, 6.537], [3.448, 8.718, 5.493], [9.188, 4.302, 8.667], [2.791, 0.458, 12.313], [3.411, 1.947, 7.152], [8.095, 5.821, 12.241], [0.634, 7.739, 5.648], [10.442, 4.184, 11.489], [2.069, 1.305, 7.81], [2.32, 9.388, 12.167], [1.435, 7.051, 12.749], [8.819, 8.539, 13.372], [1.616, 5.751, 11.786], [7.574, 3.195, 10.367], [2.666, 6.396, 6.445], [0.243, 10.16, 9.035], [8.711, 9.126, 10.156], [3.289, 3.408, 10.41], [1.206, 4.334, 12.563], [9.349, 5.873, 6.465], [6.103, 9.704, 10.223], [0.99, 8.492, 12.072], [0.586, 8.13, 10.56], [8.902, 1.745, 8.533], [5.388, 1.874, 10.849], [9.834, 4.478, 7.178], [7.033, 5.455, 8.139], [6.804, 2.261, 11.426], [10.173, 2.844, 10.632], [1.863, 9.152, 7.333], [10.144, 7.732, 8.114], [6.03, 9.548, 5.623], [9.42, 3.087, 6.373], [0.948, 4.583, 7.327], [9.185, 1.55, 6.933], [3.348, 5.159, 8.51], [6.489, 6.018, 9.473], [7.209, 9.273, 7.959], [2.166, 7.961, 6.219], [7.718, 0.887, 11.467], [10.111, 8.729, 9.416], [8.99, 6.991, 12.91], [1.078, 0.036, 7.695], [4.611, 9.432, 7.802], [5.838, 8.989, 8.757], [5.655, 7.423, 9.145], [6.22, 2.823, 18.485], [6.358, 6.115, 18.832], [1.731, 4.25, 24.454], [3.436, 1.842, 19.224], [8.102, 8.374, 20.104], [4.17, 0.741, 24.504], [10.151, 1.329, 17.464], [8.228, 0.539, 20.476], [1.766, 2.504, 22.498], [5.794, 1.025, 20.884], [1.73, 0.75, 24.451], [6.983, 7.745, 24.455], [0.756, 2.638, 18.552], [5.608, 4.245, 22.981], [0.359, 4.247, 22.979], [8.276, 5.994, 24.079], [0.987, 5.364, 18.592], [7.343, 2.444, 20.342], [6.951, 5.484, 13.323], [4.652, 7.159, 19.167], [8.962, 4.63, 17.251], [4.173, 4.243, 24.505], [5.607, 0.743, 22.982], [9.42, 0.746, 24.507], [0.918, 0.914, 15.945], [1.768, 9.495, 22.497], [5.845, 7.66, 20.85], [9.423, 4.245, 24.504], [2.965, 7.3, 20.361], [8.302, 4.306, 20.459], [9.739, 2.498, 22.689], [2.116, 9.831, 18.645], [8.617, 1.757, 16.248], [8.274, 9.493, 24.08], [9.744, 9.498, 22.691], [4.491, 2.493, 22.691], [6.435, 9.722, 20.264], [3.734, 5.352, 18.8], [7.018, 5.996, 22.496], [9.742, 5.996, 22.686], [0.49, 8.162, 20.767], [4.532, 3.574, 19.375], [4.293, 9.417, 20.0], [4.084, 10.129, 18.023], [8.273, 2.495, 24.082], [4.492, 9.492, 22.689], [7.019, 9.49, 22.498], [6.982, 4.247, 24.452], [1.732, 7.744, 24.448], [7.586, 3.245, 16.994], [1.768, 5.992, 22.492], [7.532, 6.287, 20.394], [9.233, 6.255, 19.319], [4.493, 5.993, 22.689], [0.356, 0.749, 22.981], [0.761, 0.558, 20.804], [8.778, 2.552, 18.757], [3.008, 3.891, 20.717], [2.306, 9.206, 20.474], [1.733, 2.322, 20.249], [9.424, 7.744, 24.501], [6.12, 10.062, 18.337], [0.359, 7.744, 22.976], [5.611, 7.743, 22.982], [3.023, 5.992, 24.077], [3.022, 2.495, 24.08], [4.172, 7.742, 24.505], [2.015, 5.542, 20.255], [3.024, 9.492, 24.079], [7.016, 2.494, 22.499], [6.979, 0.744, 24.452], [9.633, 9.632, 20.152], [3.944, 0.53, 13.455], [4.213, 8.158, 17.554], [4.908, 7.401, 12.422], [9.581, 1.56, 13.609], [0.867, 8.552, 16.366], [2.613, 1.245, 14.996], [6.599, 3.756, 15.359], [5.764, 3.998, 20.84], [7.85, 7.668, 17.055], [9.814, 10.055, 18.24], [3.018, 5.413, 15.777], [8.613, 8.906, 14.876], [0.486, 4.124, 20.794], [3.04, 2.831, 15.524], [9.786, 4.498, 19.009], [6.346, 0.322, 14.831]]}, "structure_after_r2SCAN": {"cell_angstrom": [10.5, 10.5, 30.0], "elements": "O O O Si O Si Si Si O O O O O O Si O Si Si O O O O O O Si O Si O O Si Si Si O Si O O O Si Si O O O O O O O O Si O O O Si O Si O O O O O O Si O Si O Si O Si O Si O Si O O O O O O O Hf O O O O O O Hf Hf Hf O Hf O Hf O O Hf O O O O O O O O O O Hf O O Hf O O O O Hf O Hf Hf O O O O Hf O Hf O O Hf O O O Hf Hf O O Hf Hf Hf Hf O Hf Hf O O Hf O O Rb Rb Rb Nb O O Rb O Rb O O O Nb Rb", "tags": "1010001111111110011110001100010101011111001110111010111000000010011100001121121121221222111112221212112112221122111122222121122111112122222122211111111111111111", "positions_angstrom": [[7.507, 9.072, 12.45], [4.009, 0.845, 6.09], [1.626, 1.29, 13.041], [4.506, 9.771, 6.204], [3.148, 3.468, 6.557], [2.521, 4.906, 7.153], [3.746, 4.873, 10.025], [8.897, 2.999, 9.511], [4.41, 4.549, 13.486], [0.36, 5.492, 10.649], [8.964, 4.459, 12.248], [10.213, 9.151, 12.856], [2.954, 5.887, 11.037], [5.287, 5.137, 10.3], [5.898, 4.142, 13.676], [4.399, 2.02, 8.45], [7.486, 9.611, 6.396], [3.978, 1.994, 10.026], [3.352, -0.392, 15.805], [3.028, 0.835, 10.66], [6.607, 2.886, 12.822], [7.993, 0.663, 6.254], [10.472, 0.589, 6.639], [8.596, 8.468, 5.982], [7.518, 9.814, 10.988], [7.48, 6.241, 10.739], [9.773, 7.464, 6.537], [3.448, 8.718, 5.493], [9.188, 4.302, 8.667], [2.75, 0.449, 12.214], [3.411, 1.947, 7.152], [7.996, 5.774, 12.186], [0.634, 7.739, 5.648], [10.356, 4.185, 11.492], [2.069, 1.305, 7.81], [2.263, 9.376, 12.125], [1.386, 7.035, 12.743], [8.776, 8.459, 13.338], [1.545, 5.741, 11.761], [7.512, 3.174, 10.304], [2.666, 6.396, 6.445], [0.243, 10.16, 9.035], [8.704, 9.122, 10.148], [3.251, 3.385, 10.404], [1.124, 4.341, 12.566], [9.349, 5.873, 6.465], [6.085, 9.693, 10.226], [0.948, 8.471, 12.052], [0.561, 8.105, 10.543], [8.902, 1.745, 8.533], [5.335, 1.814, 10.834], [9.834, 4.478, 7.178], [6.911, 5.329, 8.1], [6.757, 2.231, 11.361], [10.115, 2.842, 10.638], [1.863, 9.152, 7.333], [10.144, 7.732, 8.114], [6.03, 9.548, 5.623], [9.42, 3.087, 6.373], [0.948, 4.583, 7.327], [9.185, 1.55, 6.933], [3.348, 5.159, 8.51], [6.438, 5.966, 9.403], [7.209, 9.273, 7.959], [2.166, 7.961, 6.219], [7.697, 0.877, 11.411], [10.098, 8.731, 9.402], [8.93, 6.923, 12.847], [1.078, 0.036, 7.695], [4.611, 9.432, 7.802], [5.838, 8.989, 8.757], [5.655, 7.423, 9.145], [5.93, 2.194, 18.066], [6.087, 5.523, 18.344], [1.44, 3.641, 24.008], [3.154, 1.17, 18.781], [7.837, 7.775, 19.677], [3.879, 0.132, 24.058], [9.781, 0.812, 17.031], [7.948, -0.063, 20.026], [1.475, 1.894, 22.051], [5.509, 0.41, 20.449], [1.439, 0.141, 24.004], [6.692, 7.135, 24.009], [0.436, 2.051, 18.168], [5.317, 3.635, 22.535], [0.068, 3.637, 22.532], [7.985, 5.384, 23.632], [0.71, 4.784, 18.191], [7.032, 1.848, 19.915], [6.829, 5.48, 13.271], [4.372, 6.579, 18.691], [8.846, 3.961, 16.795], [3.882, 3.634, 24.059], [5.316, 0.133, 22.536], [9.13, 0.136, 24.06], [0.702, 0.671, 15.62], [1.477, 8.885, 22.05], [5.564, 7.045, 20.39], [9.132, 3.636, 24.058], [2.705, 6.692, 19.919], [8.006, 3.731, 20.036], [9.448, 1.888, 22.242], [1.81, 9.237, 18.272], [8.218, 1.265, 15.819], [7.983, 8.883, 23.634], [9.453, 8.889, 22.245], [4.2, 1.883, 22.245], [6.174, 9.119, 19.806], [3.455, 4.776, 18.37], [6.727, 5.386, 22.049], [9.451, 5.386, 22.239], [0.207, 7.542, 20.329], [4.219, 2.964, 18.869], [4.019, 8.815, 19.606], [3.77, 9.622, 17.699], [7.982, 1.886, 23.635], [4.202, 8.882, 22.242], [6.728, 8.88, 22.051], [6.691, 3.638, 24.005], [1.441, 7.134, 24.002], [7.287, 2.758, 16.63], [1.478, 5.382, 22.046], [7.241, 5.71, 19.916], [8.919, 5.661, 18.813], [4.202, 5.383, 22.242], [0.066, 0.139, 22.535], [0.458, -0.049, 20.388], [8.48, 1.992, 18.353], [2.722, 3.248, 20.228], [2.028, 8.572, 20.068], [1.443, 1.69, 19.808], [9.133, 7.134, 24.055], [5.813, 9.525, 17.907], [0.068, 7.135, 22.53], [5.32, 7.133, 22.535], [2.732, 5.383, 23.631], [2.732, 1.885, 23.633], [3.882, 7.133, 24.059], [1.759, 4.938, 19.818], [2.733, 8.882, 23.633], [6.725, 1.884, 22.052], [6.688, 0.134, 24.005], [9.36, 9.042, 19.684], [3.898, 0.492, 13.353], [3.879, 7.627, 17.137], [4.846, 7.463, 12.223], [9.52, 1.582, 13.404], [0.754, 8.164, 15.929], [2.492, 1.022, 14.887], [6.336, 3.74, 15.219], [5.439, 3.368, 20.368], [7.617, 6.465, 16.158], [9.562, 9.541, 17.806], [2.604, 5.009, 15.372], [8.553, 8.671, 14.868], [0.208, 3.526, 20.372], [3.074, 2.448, 15.722], [9.515, 3.902, 18.619], [6.131, -0.368, 14.872]]}, "run_times": ["melt and quench of 2 cells with the learned potential PET-MAD, 64 runs (160 atoms): 2,134 to 6,205 s each on 4 vCPUs (AMD EPYC, Intel Xeon).", "r²SCAN relaxation, 126 runs (160 atoms): 122 to 906 s each on 16 vCPUs (AMD EPYC, Intel Xeon).", "HSE06 single point, 4 runs (160 atoms): 405 to 897 s each on 16 vCPUs (AMD EPYC, Intel Xeon)."]}